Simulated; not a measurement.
{"formula": "ZrMn6Ge6", "space_group": "P6/mmm", "property": "altermagnetism and spin splitting", "method": {"name": "r²SCAN", "program": "dft", "known_error": "Its classing of a given order agreed with a second analysis for all 137 antiferromagnets in our tests, so it is as sure as the calculated order and structure."}, "notes": ["The remaining notes are on the crystal's structure and ground state.", "r²SCAN can give a metal moments that are too large, or that the real one lacks, and can choose the wrong order."], "structure": {"cell": {"a": 5.104, "c": 8.147}, "sites": [["Zr", "1a", 0, 0, 0], ["Mn", "6i", 0.5, 0, 0.2499], ["Ge", "2c", "1/3", "2/3", 0], ["Ge", "2d", "1/3", "2/3", 0.5], ["Ge", "2e", 0, 0, 0.3393]], "relaxed_in": "r²SCAN", "starting_structure": "a measured one from the Crystallography Open Database"}, "values": {"is_altermagnet": false, "largest_spin_moment_within_a_sphere_μB": 2.44, "best_other_order_less_best_altermagnet_meV_per_magnetic_atom": -204}, "measured": ["Measured: ordered moment 2.06 μB (for Mn, 300 K, neutron powder diffraction).", "Measured: ordered moment 2.15 μB (for Mn, 2 K, neutron powder diffraction)."], "ground_state": {"method": "r²SCAN", "program": "dft", "energy_above_hull_meV_per_atom": 4, "magnetic_order": "antiferromagnetic"}, "notes_on_the_results": {"notes": ["In the calculated order, spins are parallel out to 2.55 Å, and opposed in half of the Mn–Mn pairs at 4.07 Å and in none at 4.42 Å. The real crystal's pattern can be another.", "It isn't an altermagnet, since a translation takes one spin's atoms to the other's, which makes the two spins' bands the same at every k-point. Of the orders that were searched, the best altermagnet lies 204 meV per Mn higher. That compares the best order of each sort on the structure and k-points of the search's rougher runs, and so leaves out what each gains by relaxing."]}}